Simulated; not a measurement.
{"formula": "CsMgPO4·6H2O", "space_group": "F-43m", "property": "Bader charges", "method": {"name": "r²SCAN, with Bader's analysis of the density", "program": "our DFT code", "known_error": "In our tests on over 100 crystals, our DFT code's and VASP's mean charges of an element differed by 0.01 e in the median, and by about 0.3 e at most, in perchlorates, where our DFT code's match a calculation with all the electrons."}, "notes": ["Sites are numbered by element in the order of the structure's list, and are given only where an element's atoms differ by 0.05 e or more.", "A Bader charge is not an oxidation state: in a salt it's usually smaller, and in an alloy it also counts how the atoms share the space.", "Our own script averages the atoms' charges, and gives any maximum of the density on a bond between two like atoms of a non-metal or metalloid to those atoms.", "The remaining notes are on the crystal's structure and ground state.", "The gap in r²SCAN is typically 20 to 30% too narrow, by our tests."], "structure": {"cell": {"a": 10.019}, "sites": [["Cs", "4a", 0, 0, 0], ["Mg", "4c", 0.25, 0.25, 0.25], ["H", "48h", 0.1922, 0.1922, 0.5117], ["P", "4b", 0.5, 0.5, 0.5], ["O", "16e", 0.5891, 0.5891, 0.5891], ["O", "24g", 0.0439, 0.25, 0.25]], "relaxed_in": "r²SCAN", "starting_structure": "a measured one from the Crystallography Open Database"}, "values": {"mean_charges_e": {"Cs": 0.92, "Mg": 1.79, "H": 0.65, "P": 3.86, "O": -1.43}, "charges_of_unlike_sites_e": {"O1": -1.54, "O2": -1.36}, "mean_basin_volumes_Å3": {"Cs": 40.6, "Mg": 4.6, "H": 1.6, "P": 2.8, "O": 17.7}}, "ground_state": {"method": "r²SCAN", "program": "our DFT code", "energy_above_hull_meV_per_atom": 0, "magnetic_order": "none"}, "notes_on_the_results": {"notes": ["The basins leave out 3% of the cell, where the density is under 0.001 electrons per bohr³."]}, "run_times": {"this_property": ["Our DFT code, r²SCAN single point with Bader charges (25 atoms, 6×6×6 k-mesh): 26 s on 4 vCPUs (AMD EPYC)."]}}